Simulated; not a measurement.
{"formula": "Ag2ZnAlF7", "space_group": "Imma", "property": "band gap", "method": {"name": "HSE06, without phonons or spin–orbit coupling, but for the values that name the coupling", "program": "dft", "known_error": "In our tests on 80 compounds of Cu or Ag, HSE06 missed the measured gap by 0.35 eV on average, and was usually too narrow."}, "notes": ["Coordinates of k are in the reciprocal axes of the conventional cell."], "structure": {"cell": {"a": 7.205, "b": 10.118, "c": 7.61}, "sites": [["Ag", "4a", 0, 0, 0], ["Ag", "4c", 0.25, 0.25, 0.25], ["Zn", "4d", 0.25, 0.25, 0.75], ["Al", "4b", 0, 0, 0.5], ["F", "4e", 0, 0.25, 0.8641], ["F", "8h", 0, 0.0868, 0.2894], ["F", "16j", 0.18, 0.1105, 0.5719]], "relaxed_in": "r²SCAN", "starting_structure": "a calculated one from the Materials Cloud three-dimensional crystals database, as copied in the data set Massive Atomic Diversity"}, "values": {"band_gap_eV": 3.87, "gap_type": "indirect", "valence_top_at": "zone-boundary point k = (0.5, 0, 0.5)", "conduction_bottom_at": "Γ", "least_direct_gap_eV": 3.92, "least_direct_gap_at": "Γ", "band_gap_with_spin_orbit_eV": 3.81}, "ground_state": {"method": "r²SCAN", "program": "dft", "energy_above_hull_meV_per_atom": 1, "band_gap_eV": 2.26, "magnetic_order": "none"}, "notes_on_the_results": {"notes": ["The gap with spin–orbit coupling is HSE06's, less the 0.06 eV that the coupling takes from the gap in r²SCAN on this structure."]}, "run_times": {"this_property": ["HSE06 single point with band energies (22 atoms, 45 k-points, bands at 1 k-point): 77 s on 16 vCPUs (AMD EPYC).", "r²SCAN+SOC single point with band energies (22 atoms, 45 k-points, with a search for the band edges over many further k-points): 5.2 min on 16 vCPUs (AMD EPYC).", "Together these used 1.7 vCPU-hours.", "Of these, the runs added for a study of the band edges with spin–orbit coupling (methods run: r²SCAN+SOC) used 83 vCPU-minutes.", "A calculation may also rest on runs that weren't added for it."]}}